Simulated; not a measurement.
{"formula": "Sr2ZnGe2OS6", "space_group": "P-42_1m", "property": "Pockels effect", "method": {"name": "r²SCAN perturbation theory for χ⁽²⁾, the Raman tensors, the Born charges and the vibrations at Γ, in a clamped cell at 0 K and at low optical frequency", "program": "The DFT code, with our own scripts for combining those by Veithen, Gonze and Ghosez's formula", "known_error": "In our tests on ten bulk crystals with gaps over 1.5 eV in r²SCAN, a main entry was typically 16% from the measured one and 0.6 to 1.3 times it, but three or four times off against films of AlN and GaN, and other entries were rougher."}, "notes": ["r is in Voigt's notation, with x, y and z along a, b and c. Symmetry gives the entries that aren't listed, and all change sign in the inverted crystal.", "Each largest value is over all polarisations of the light and directions of the field. The field's sense, which isn't given, is the one that makes r positive, and its parts' signs follow that.", "A field E changes the refractive index n by −n³rE/2.", "r²SCAN can make the gap of an oxide of Zn far too narrow and the electrons' response too large, as in our tests it made ZnO's d₃₃ three times what Zu et al. (arXiv:2304.14532) measured.", "The remaining notes are on the crystal's structure and ground state.", "The gap in r²SCAN is typically 20 to 30% too narrow, by our tests."], "values": {"largest_r_pm_per_V": 0.51, "largest_n3r_pm_per_V": 4.78, "largest_n3r_over_the_permittivity_along_the_field_pm_per_V": 0.56, "of_the_largest_r": {"light_polarised": "at θ = 58° from z and φ = 45° from x", "field": "at θ = 48° from z and φ = 45° from x", "electrons_part_pm_per_V": 0.14, "ions_part_pm_per_V": 0.36, "clamped_permittivity_along_the_field": 8.54, "vibrations_that_give_most": [{"frequency_cm-1": 157, "part_pm_per_V": -0.44, "kinetic_energy": "59% on S, 20% on Zn and 11% on Sr"}, {"frequency_cm-1": 165, "part_pm_per_V": 0.4, "kinetic_energy": "62% on S, 15% on Sr and 13% on Zn"}, {"frequency_cm-1": 119, "part_pm_per_V": 0.2, "kinetic_energy": "39% on Zn, 28% on S, 16% on Sr and 15% on Ge"}]}, "r_pm_per_V": {"r63": 0.47, "r41": 0.42}, "electrons_parts_pm_per_V": {"r63": 0.13, "r41": 0.12}, "ions_parts_pm_per_V": {"r63": 0.34, "r41": 0.3}, "refractive_indices_for_light_polarised": {"across c": 2.096, "along c": 2.164}}, "structure": {"cell": {"a": 9.443, "c": 6.205}, "sites": [["Sr", "4e", 0.1584, 0.6584, 0.4998], ["Zn", "2a", 0, 0, 0], ["Ge", "4e", 0.3735, 0.8735, 0.0768], ["O", "2c", 0, 0.5, 0.8047], ["S", "4e", 0.3658, 0.8658, 0.7306], ["S", "8f", 0.0625, 0.1759, 0.7568]], "relaxed_in": "r²SCAN", "starting_structure": "a measured one from the Crystallography Open Database"}, "ground_state": {"method": "r²SCAN", "program": "dft", "energy_above_hull_meV_per_atom": 0, "magnetic_order": "none"}, "notes_on_the_results": {"notes": ["The electrons' response keeps r²SCAN's own gap, which is about 2.9 eV on its k-mesh, though a mesh can miss the band edges. The cell is clamped, as above its acoustic resonances, so the part that a piezoelectric strain adds is left out.", "The product n³r is largest for about the same light and field as r.", "The ratio of n³r to the clamped permittivity along the field is largest for about the same light and field as n³r. That permittivity is 8.45."]}, "run_times": {"this_property": ["r²SCAN DFPT Raman tensors and χ⁽²⁾ with their ground state (24 atoms, 36 k-points, further k-points of its own for the field's response): 3.9 min on 16 vCPUs (AMD EPYC).", "r²SCAN DFPT Γ-point phonons, permittivity and Born charges with their ground state (24 atoms, 24 k-points, further k-points of its own for the field's response): 96 s on 16 vCPUs (AMD EPYC).", "Together these used 88 vCPU-minutes."]}}